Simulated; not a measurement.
{"formula": "Sc4N2Se3", "space_group": "C2/m", "property": "dielectric response", "method": {"name": "r²SCAN perturbation theory, at 0 K", "program": "dft", "known_error": "In our tests against measurements, in r²SCAN, electronic permittivities over 5, in transition metals' compounds, were typically 16% too high (12 crystals), and static ones under 20 in those compounds were 13% off (10, mostly measured at room temperature)."}, "notes": ["The indices and the reflectance, at normal incidence, hold well below the gap and above the vibrations, and the polarisability is by Clausius and Mossotti's relation. A single permittivity is a mean over directions, and the single index and the reflectance follow from the mean electronic permittivity. The principal indices are listed lowest first, and the birefringence is their spread.", "Tensors have x along a and y in the plane of a and b, and a Born tensor is that of the atom at its site's listed position, with a row for each direction of the field. An element's sites are numbered in the structure's order.", "The listed frequencies are harmonic, at Γ and transverse, with each degenerate set given once. Stability away from Γ wasn't calculated.", "The remaining notes are on the crystal's structure and ground state.", "The gap in r²SCAN is typically 20 to 30% too narrow, by our tests."], "caution": "Some of these results are doubtful; see the notes after them.", "structure": {"cell": {"a": 12.526, "b": 3.687, "c": 9.537, "beta": 128.78}, "sites": [["Sc", "4i", 0.236, 0, 0.3588], ["Sc", "4i", 0.4454, 0, 0.1599], ["N", "4i", 0.3553, 0, 0.6334], ["Se", "2a", 0, 0, 0], ["Se", "4i", 0.1687, 0, 0.7712]], "relaxed_in": "r²SCAN", "starting_structure": "a guess, made by putting other elements into another crystal's structure, and relaxing or resizing it with learned potentials"}, "values": {"static_permittivity": 19.0, "electronic_permittivity": 7.61, "ionic_permittivity": 11.4, "refractive_index": 2.76, "principal_refractive_indices": [2.679, 2.769, 2.825], "birefringence": 0.145, "reflectance_below_the_gap": 0.219, "electronic_polarisability_Å3_per_formula_unit": 28.2, "static_permittivity_tensor": [[17.7, 0, 1.9], [0, 21.6, 0], [1.9, 0, 17.8]], "electronic_permittivity_tensor": [[7.67, 0, -0.03], [0, 7.98, 0], [-0.03, 0, 7.18]], "born_charges_e": [{"site": "Sc1", "mean": 3.88, "tensor": [[2.91, 0, -0.45], [0, 4.21, 0], [-0.4, 0, 4.53]]}, {"site": "Sc2", "mean": 3.73, "tensor": [[4.47, 0, 0.61], [0, 3.65, 0], [0.61, 0, 3.08]]}, {"site": "N", "mean": -3.85, "tensor": [[-3.21, 0, -0.93], [0, -3.54, 0], [-0.88, 0, -4.82]]}, {"site": "Se1", "mean": -2.54, "tensor": [[-2.47, 0, 0.73], [0, -2.61, 0], [0.62, 0, -2.54]]}, {"site": "Se2", "mean": -2.49, "tensor": [[-2.94, 0, 0.4], [0, -3.01, 0], [0.36, 0, -1.52]]}], "infrared_active_frequencies_cm-1": [76, 134, 142, 155, 193, 205, 228, 258, 319, 352, 492, 637], "permittivity_that_each_adds": [1.96, 1.4, 0.61, 0.03, 0.71, 0.69, 1.08, 1.1, 0.04, 2.03, 0.67, 1.13], "other_optical_frequencies_cm-1": [91, 113, 125, 191, 216, 218, 219, 309, 356, 418, 419, 719], "highest_polar_longitudinal_frequency_cm-1": 778}, "ground_state": {"method": "r²SCAN", "program": "dft", "energy_above_hull_meV_per_atom": 75, "magnetic_order": "none"}, "notes_on_the_results": {"notes": ["The k-mesh may be coarse for the vibrations. It wasn't refined further, since a small error in their forces would change the static permittivity by under 4%.", "Of the 11.4 that the ions add to the mean permittivity, 2.03 comes from the vibration at 352 cm⁻¹ (kinetic energy 87% N and 13% Sc), 1.96 from that at 76 cm⁻¹ (72% Se and 24% Sc) and 1.40 from that at 134 cm⁻¹ (70% Sc and 24% Se). The polar vibrations' mean frequency, weighted by what each adds and taken over inverse squares, is 145 cm⁻¹.", "The lowest optical vibration's kinetic energy is 72% Se and 24% Sc, and the highest one's 93% N.", "The structure's symmetry forbids piezoelectricity."]}, "run_times": {"this_property": ["r²SCAN DFPT Γ-point phonons, permittivity and Born charges with their ground state (9 atoms, 108 k-points, further k-points of its own for the field's response): 69 s on 16 vCPUs (Intel Xeon)."]}}